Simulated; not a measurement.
{"formula": "C4H9Cl2N3Pt", "space_group": "C2/c", "property": "electric field gradients and quadrupole couplings", "method": {"name": "r²SCAN+rVV10", "program": "dft", "known_error": "In our tests on 74 crystals, 83 quadrupole couplings of various elements lay typically 10% from the measured ones, and within 25% four times in five, though small ones can be far off."}, "notes": ["The gradients are for atoms at rest. Vzz is the tensor's principal value of largest size. A coupling is the size of eQVzz/h, for the isotope's tabulated quadrupole moment Q (Stone, IAEA, INDC(NDS)-0833, 2021). A site's number counts its element's sites in the structure's order.", "Spin–orbit coupling is left out, which can move the gradients at and beside Pt. In our tests it moved some heavy elements' by next to nothing, and Bi's in Bi₂Se₃ by over half.", "Our tests had no ²H, and no ¹⁴N in a molecule. Where water or a CH₃, NH₃ or NH₄ group turns, a measured coupling is an average, and can be far smaller.", "The remaining notes are on the crystal's structure and ground state.", "In a crystal of molecules, the gap in r²SCAN+rVV10 was typically 35 to 45% narrower than by G₀W₀ in our tests.", "With spin–orbit coupling a gap in r²SCAN+rVV10 is usually too narrow, so it needn't be nearer the real one than the gap without."], "caution": "Some of these results are doubtful; see the notes after them.", "structure": {"cell": {"a": 16.007, "b": 9.797, "c": 12.647, "beta": 123.41}, "sites": [["Pt", "8f", 0.1498, 0.0639, 0.1921], ["C", "8f", 0.0499, 0.1863, 0.4642], ["C", "8f", 0.0773, 0.2862, 0.0059], ["C", "8f", 0.0889, 0.3921, 0.9306], ["C", "8f", 0.1556, 0.2058, 0.5046], ["N", "8f", 0.0075, 0.0971, 0.1203], ["N", "8f", 0.0165, 0.7264, 0.0172], ["N", "8f", 0.1506, 0.2095, 0.0863], ["H", "8f", 0.0288, 0.035, 0.3526], ["H", "8f", 0.0375, 0.477, 0.9077], ["H", "8f", 0.0705, 0.3349, 0.5874], ["H", "8f", 0.0728, 0.3468, 0.8423], ["H", "8f", 0.1658, 0.4291, 0.9829], ["H", "8f", 0.1595, 0.2958, 0.4563], ["H", "8f", 0.1813, 0.1173, 0.4782], ["H", "8f", 0.2044, 0.2229, 0.6066], ["H", "8f", 0.218, 0.2349, 0.101], ["Cl", "8f", 0.1431, 0.1038, 0.8177], ["Cl", "8f", 0.1825, 0.4774, 0.732]], "relaxed_in": "r²SCAN+rVV10", "starting_structure": "a measured one from the Crystallography Open Database"}, "values": {"sites": {"Pt": {"Vzz_1e21_V_per_m2": null}, "C1": {"Vzz_1e21_V_per_m2": 2.76, "asymmetry": 0.96}, "C2": {"Vzz_1e21_V_per_m2": -2.67, "asymmetry": 0.95}, "C3": {"Vzz_1e21_V_per_m2": 1.47, "asymmetry": 0.28}, "C4": {"Vzz_1e21_V_per_m2": 1.39, "asymmetry": 0.5}, "N1": {"Vzz_1e21_V_per_m2": 2.39, "asymmetry": 0.37, "isotope": "14N", "quadrupole_coupling_size_MHz": 1.18, "highest_NQR_line_MHz": 0.996}, "N2": {"Vzz_1e21_V_per_m2": -6.46, "asymmetry": 0.52, "isotope": "14N", "quadrupole_coupling_size_MHz": 3.19, "highest_NQR_line_MHz": 2.81}, "N3": {"Vzz_1e21_V_per_m2": 2.28, "asymmetry": 0.32, "isotope": "14N", "quadrupole_coupling_size_MHz": 1.13, "highest_NQR_line_MHz": 0.936}, "H1": {"Vzz_1e21_V_per_m2": 3.25, "asymmetry": 0.11, "isotope": "2H", "quadrupole_coupling_size_MHz": 0.225, "highest_NQR_line_MHz": 0.174}, "H2": {"Vzz_1e21_V_per_m2": 2.78, "asymmetry": 0.06, "isotope": "2H", "quadrupole_coupling_size_MHz": 0.192, "highest_NQR_line_MHz": 0.147}, "H3": {"Vzz_1e21_V_per_m2": 2.91, "asymmetry": 0.24, "isotope": "2H", "quadrupole_coupling_size_MHz": 0.201, "highest_NQR_line_MHz": 0.163}, "H4": {"Vzz_1e21_V_per_m2": 2.75, "asymmetry": 0.03, "isotope": "2H", "quadrupole_coupling_size_MHz": 0.19, "highest_NQR_line_MHz": 0.144}, "H5": {"Vzz_1e21_V_per_m2": 2.73, "asymmetry": 0.06, "isotope": "2H", "quadrupole_coupling_size_MHz": 0.189, "highest_NQR_line_MHz": 0.144}, "H6": {"Vzz_1e21_V_per_m2": 2.75, "asymmetry": 0.05, "isotope": "2H", "quadrupole_coupling_size_MHz": 0.19, "highest_NQR_line_MHz": 0.145}, "H7": {"Vzz_1e21_V_per_m2": 2.74, "asymmetry": 0.07, "isotope": "2H", "quadrupole_coupling_size_MHz": 0.189, "highest_NQR_line_MHz": 0.145}, "H8": {"Vzz_1e21_V_per_m2": 2.71, "asymmetry": 0.06, "isotope": "2H", "quadrupole_coupling_size_MHz": 0.187, "highest_NQR_line_MHz": 0.143}, "H9": {"Vzz_1e21_V_per_m2": 3.31, "asymmetry": 0.11, "isotope": "2H", "quadrupole_coupling_size_MHz": 0.229, "highest_NQR_line_MHz": 0.178}, "Cl1": {"Vzz_1e21_V_per_m2": 16.8, "asymmetry": 0.12, "Vzz_axis": "towards a neighbouring Pt", "isotope": "35Cl", "quadrupole_coupling_size_MHz": 33.1, "highest_NQR_line_MHz": 16.6}, "Cl2": {"Vzz_1e21_V_per_m2": 17.7, "asymmetry": 0.27, "Vzz_axis": "towards a neighbouring Pt", "isotope": "35Cl", "quadrupole_coupling_size_MHz": 35.0, "highest_NQR_line_MHz": 17.7}}}, "ground_state": {"method": "r²SCAN+rVV10", "program": "dft", "energy_above_hull_meV_per_atom": 148, "magnetic_order": "none"}, "notes_on_the_results": {"notes": ["In 10²¹ V/m², Vzz comes out as −10.2 (asymmetry 0.39) at Pt. That isn't given as a value, since it's what is left of large parts that cancel, on which our codes have disagreed.", "By Löwdin's projections, Cl1's p orbital along the axis of Vzz holds 1.66 electrons, and the two across it 1.94 each on average; Cl2's p orbital along the axis of Vzz holds 1.66 electrons, and the two across it 1.95 each on average. These counts move charge from anions to cations, so they compare only between sites with like neighbours, and to about 0.03 electron. In our tests such counts followed large changes of a gradient, but not always those of about 10%.", "Where the asymmetry is near 1, Vzz's sign and axis say little.", "The remaining notes are on the crystal's structure and ground state.", "The ground state's band edges weren't searched for again with spin–orbit coupling, so its gap with that may be too wide."]}, "run_times": {"this_property": ["r²SCAN+rVV10 single point with electric field gradients (76 atoms, 48 k-points): 33 s on 16 vCPUs (Intel Xeon).", "r²SCAN+rVV10 single point (76 atoms, 48 k-points): 48 s on 16 vCPUs (Intel Xeon).", "Together these used 22 vCPU-minutes."]}}